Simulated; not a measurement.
{"formula": "Mg2GeO4", "space_group": "Fd-3m", "property": "phonon-limited carrier mobility", "of": {"carriers": "holes"}, "method": {"name": "Iterated Boltzmann equation with all phonons and electron–phonon matrix elements in PBEsol at the structure given, dipoles and quadrupoles included, on bands that our own script fitted to HSE06's, with spin–orbit coupling in the bands but not in the permittivities", "program": "ABINIT 10.8.3, and our DFT code for HSE06's bands"}, "notes": ["The remaining notes are on the crystal's structure and ground state.", "The measured crystal that matches it was made under high pressure, and may be only metastable at normal pressure.", "The gap in r²SCAN is typically 20 to 30% too narrow, by our tests."], "caution": "Some of these results are doubtful; see the notes after them.", "structure": {"origin_choice": 2, "cell": {"a": 8.248}, "sites": [["Mg", "16c", 0, 0, 0], ["Ge", "8b", 0.375, 0.375, 0.375], ["O", "32e", 0.2502, 0.2502, 0.2502]], "relaxed_in": "r²SCAN", "starting_structure": "a measured one from the Crystallography Open Database"}, "values": {"drift_mobility_300K_cm2_per_V_s": 9.2, "weighted_mobility_300K_cm2_per_V_s": 120, "diffusion_coefficient_300K_cm2_per_s": 0.24, "momentum_relaxation_time_300K_fs": 14, "acoustic_branches_share_of_resistance_to_nearest_5_percent": 20, "conductivity_mass_300K_in_electron_masses": 2.6, "density_of_states_mass_of_all_valleys_300K_in_electron_masses": 5.4, "effective_density_of_states_300K_1e19_per_cm3": 32, "modelled_seebeck_coefficient_at_1e18_per_cm3_300K_microvolt_per_K": 680, "modelled_highest_power_factor_300K_microwatt_per_cm_K2": 17, "electronic_permittivity": 3.1, "static_permittivity": 8.2, "highest_phonon_energy_meV": 100}, "ground_state": {"method": "r²SCAN", "program": "our DFT code", "energy_above_hull_meV_per_atom": 0, "magnetic_order": "none"}, "notes_on_the_results": {"notes": ["The holes lie in one valley at Γ. The band nearest the gap holds 81% of the holes, and the next bands hold the rest.", "The permittivities are PBEsol's, with its gap widened by 1.88 eV, as much as HSE06 widens it between PBEsol's edges. 1/ε∞ − 1/ε₀, together with the polar phonons' energy, sets how strongly those of long wavelength scatter. At shorter wavelengths the scattering keeps more of PBEsol's own screening.", "The Seebeck coefficient and the power factor are from a model with these carriers alone, in which the conductivity is a power of the energy, fitted to the Boltzmann equation's solution. The power factor is the highest within the doping that the model covers, at about 5 × 10²⁰ per cm³. The model leaves out scattering by dopants, screening by their carriers, and phonon drag. In our tests on 19 samples of seven crystals, within the doping that it covers, it gave 0.3 to 1.4 times the measured Seebeck coefficients, and typically 0.8 times. It gave 1.2 to 6 times four measured power factors. Whether a crystal with so wide a gap can be doped that far isn't calculated.", "With a third as many wavevectors for the carriers, the mobility is 13% lower, so a finer mesh would probably raise it further.", "The holes are so heavy that they may be trapped as polarons and hop. Their mobility would then be far lower than this.", "The remaining notes are on the crystal's structure and ground state.", "Learned potentials relaxed some other structures of this formula and put them higher, and DFT didn't calculate them, so one may still be lower."], "on_the_method": {"known_error": "It leaves out defects, dopants, polarons and two-phonon scattering, and our tests, in which ten mobilities came out 0.7 to 3.2 times those measured, had no carriers as slow as these."}}, "run_times": {"this_property": ["ABINIT, PBEsol search for band valleys with its ground state (14 atoms, bands with spin–orbit coupling): 41 min on 32 vCPUs (AMD EPYC).", "ABINIT, PBEsol DFPT electron–phonon coupling with its ground state and iterative Boltzmann mobilities (14 atoms, 3×3×3 q-mesh, k-meshes up to 16×16×16 near the band edge, bands with spin–orbit coupling): 6.0 h on 60 vCPUs (Intel Xeon)."]}}